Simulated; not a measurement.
{"formula": "AcRh(AsO4)2", "space_group": "C2/m", "property": "relaxed structure and formation energy", "method": {"name": "r²SCAN", "program": "dft", "known_error": "On oxides and halides in our tests, it missed measured formation enthalpies by 0.07 eV per atom and volumes by 1% on average."}, "notes": ["A learned potential took the relaxation's first steps, and DFT finished it. No distortion of lower symmetry was looked for, except any that an order of spins or orbitals brings, so the crystal may be unstable against one.", "The values with spin–orbit coupling rest on a further run, with no atom moved. All the others leave it out.", "The hull is built from a list of measured and predicted phases of these elements, in the same method. Most of those were relaxed by a learned potential and then loosely by DFT, which in a few left the potential's cell as it was.", "In our tests the cohesive energies of 22 transition metals missed by 0.4 eV per atom on average, and a compound carries its elements' errors in proportion.", "A label such as O1 counts that element's sites, in the structure's order.", "The formation energy is relative to fcc Rh, fcc Ac, black As (not its usual form) and O₂ molecules.", "Our list of phases has no other structure of this formula, so none was compared.", "Actinium has no stable isotope, so this crystal is radioactive.", "In our tests on compounds of Rh, Ir, Pd, Pt or Au with oxygen or a halogen, the gap in r²SCAN was typically 30 to 50% narrower than HSE06's, which may itself be too wide."], "values": {"formation_energy_eV_per_atom": -1.84, "energy_above_hull_meV_per_atom": 42, "cohesive_energy_eV_per_atom": 4.96, "band_gap_eV": 1.77, "gap_is_direct": false, "least_direct_gap_eV": 1.96, "density_g_per_cm3": 6.11, "volume_Å3_per_atom": 13.77, "magnetic_order": "none", "formation_energy_with_spin_orbit_eV_per_atom": -1.839, "band_gap_with_spin_orbit_eV": 1.78, "least_direct_gap_with_spin_orbit_eV": 1.97, "dimensions_of_bonding": 3, "is_polar": false, "nearest_neighbours_Å": {"As–O": 1.66, "Rh–O": 2.0, "Ac–O": 2.58}, "neighbours": {"Rh": "6 O (2 at 2.00 and 4 at 2.04 Å) [RhO₆ octahedron, angles 83 to 97°]", "Ac": "10 O (4 at 2.58, 2 at 2.59 and 4 at 3.22 Å)", "As": "4 O (1 at 1.66, 1 at 1.69 and 2 at 1.72 Å) [AsO₄ tetrahedron, angles 103 to 123°]", "O1": "1 As at 1.66 Å and 1 Rh at 2.00 Å (As–O–Rh 126°)", "O2": "1 As at 1.69 Å and 3 Ac (1 at 2.59 and 2 at 3.22 Å)", "O3": "1 As at 1.72 Å, 1 Rh at 2.04 Å (As–O–Rh 124°) and 1 Ac at 2.58 Å"}, "shortest_distances_of_other_pairs_Å": {"Rh–Ac": 3.72}, "lowest_mixture_of_other_formulas": [{"formula": "AcAsO4", "space_group": "P2_1/c", "share_of_atoms": 0.5, "formation_energy_eV_per_atom": -2.647, "structure_is_by_analogy": true}, {"formula": "RhAsO4", "space_group": "Fdd2", "share_of_atoms": 0.5, "formation_energy_eV_per_atom": -1.116, "structure_is_from": "our own calculations"}], "energy_above_that_mixture_meV_per_atom": 42}, "structure": {"cell": {"a": 8.109, "b": 5.495, "c": 7.437, "beta": 94.2}, "sites": [["Rh", "2a", 0, 0, 0], ["Ac", "2c", 0, 0, 0.5], ["As", "4i", 0.3722, 0, 0.2016], ["O", "4i", 0.2474, 0, 0.0142], ["O", "4i", 0.3032, 0, 0.4111], ["O", "8j", 0.0035, 0.2467, 0.7947]], "relaxed_in": "r²SCAN", "before_relaxation": {"source": "a calculated one from the Alexandria database", "space_group": "C2/m", "cell": {"a": 8.315, "b": 5.591, "c": 7.459, "beta": 93.19}, "sites": [["Rh", "2a", 0, 0, 0], ["Ac", "2c", 0, 0, 0.5], ["As", "4i", 0.3663, 0, 0.2018], ["O", "4i", 0.2443, 0, 0.0116], ["O", "4i", 0.2955, 0, 0.4144], ["O", "8j", 0.0089, 0.2463, 0.7933]]}}, "notes_on_the_results": {"notes": ["Through its 6 O, Rh shares edges with 2 Ac, and corners with 6 As. Through its 10 O, Ac shares edges with 2 Rh, 6 Ac and 4 As, and corners with 2 As. Through its 4 O, As shares edges with 2 Ac, and corners with 3 Rh and 1 Ac.", "No moments survive from a start with parallel spins.", "The band gap is indirect, from the zone-boundary point k = (1, 0, −0.5) to the zone-boundary point k = (0.5, 0.5, 0). The least direct gap lies at the zone-boundary point k = (1, 0, 0). Here k is in the reciprocal axes of the conventional cell."]}, "run_times": {"relaxation_and_ground_state": ["The learned potential PET-MAD, first guess at the structure, which DFT may not use (12 atoms): 12 s on 4 vCPUs (AMD EPYC).", "r²SCAN single point, 3 runs (12 atoms): from 16 s (48 k-points) to 39 s (64 k-points, spin-polarised) on 4 vCPUs (Intel Xeon), summing to 93 s.", "r²SCAN relaxation (12 atoms, 64 k-points, 8 steps): 1.7 min on 4 vCPUs (Intel Xeon).", "r²SCAN single point with band energies (12 atoms, 63 k-points, bands at 132 k-points): 13 s on 16 vCPUs (Intel Xeon).", "r²SCAN single point with band energies (12 atoms, 63 k-points, bands at 62 k-points): 41 s on 4 vCPUs (Intel Xeon).", "r²SCAN+SOC single point with band energies (12 atoms, 48 k-points, bands at 12 k-points): 50 s on 16 vCPUs (Intel Xeon).", "Together these used 33 vCPU-minutes."]}}